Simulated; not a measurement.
{"formula": "SrAgF4", "space_group": "C2/m", "property": "Bader charges", "method": {"name": "r²SCAN, with Bader's analysis of the density", "program": "our DFT code", "known_error": "In our tests on over 100 crystals, our DFT code's and VASP's mean charges of an element differed by 0.01 e in the median, and by about 0.3 e at most, in perchlorates, where our DFT code's match a calculation with all the electrons."}, "notes": ["A Bader charge is not an oxidation state: in a salt it's usually smaller, and in an alloy it also counts how the atoms share the space.", "Our own script averages the atoms' charges, and gives any maximum of the density on a bond between two like atoms of a non-metal or metalloid to those atoms.", "The remaining notes are on the crystal's structure and ground state.", "r²SCAN can choose the wrong magnetic order, or give one to a crystal that really has none."], "caution": "The crystal's structure or ground state is in some doubt; see the notes after the results.", "values": {"mean_charges_e": {"Ag": 1.25, "Sr": 1.73, "F": -0.75}, "mean_basin_volumes_Å3": {"Ag": 16.4, "Sr": 16.4, "F": 14.9}}, "structure": {"cell": {"a": 5.868, "b": 5.796, "c": 5.549, "beta": 99.98}, "sites": [["Ag", "2a", 0, 0, 0], ["Sr", "2d", 0, 0.5, 0.5], ["F", "8j", 0.1891, 0.2379, 0.2428]], "relaxed_in": "r²SCAN", "starting_structure": "a calculated one from the Alexandria database"}, "ground_state": {"method": "r²SCAN", "program": "our DFT code", "energy_above_hull_meV_per_atom": 26, "magnetic_order": "antiferromagnetic"}, "notes_on_the_results": {"notes": ["The remaining notes are on the crystal's structure and ground state.", "The crystal lies 26 meV per atom above another structure of this formula, one built by analogy with a form of SrCuF₄, in space group I4/mcm.", "Without a U, the gap in r²SCAN of a compound with moments on an open d shell can be several times too narrow."]}, "run_times": {"this_property": ["Our DFT code, r²SCAN single point with Bader charges (12 atoms, 240 k-points, spin-polarised): 17 s on 16 vCPUs (AMD EPYC)."]}}